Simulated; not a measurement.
{"formula": "Bi2Fe2Al2O9", "space_group": "Pbam", "property": "random alloy", "of": {"alloy": "Bi2(Fe1-xAlx)4O9", "x": 0.5}, "method": {"name": "r²SCAN+U (U = 2.5 eV on Fe) on a special quasirandom cell of 60 atoms, at 0 K and without the entropy of mixing; the gap is HSE06's without spin–orbit coupling, from that cell's highest filled level to its lowest empty one", "program": "The DFT code, and icet 4.0 for the arrangement", "known_error": "In our tests on 44 magnetic insulators of 3d metals, HSE06 missed the measured gap, mostly an edge of absorption, by 0.7 eV on average, and was usually too wide."}, "notes": ["The gap is that of one small arrangement, whose outermost levels may lie on a few atoms, so it can differ in a larger cell.", "r²SCAN+U can choose the wrong magnetic order for an end member, or give one to a crystal that really has none.", "Spin–orbit coupling is left out, which may narrow the gap.", "In so small a cell the nearest of the shared sites are filled in an ordered way, and not at random.", "The distances are means over each shared site's 4 or 6 nearest atoms.", "Fe is spread evenly over 2 kinds of site, though real atoms may prefer one.", "The formation energy is relative to rhombohedral Bi, fcc Al, Fe's fitted energy and O₂'s fitted energy."], "structure": {"cell": {"a": 7.877, "b": 8.295, "c": 5.875}, "sites": [["Bi", "4g", 0.1748, 0.3291, 0], [{"Fe": 0.5, "Al": 0.5}, "4e", 0, 0, 0.2597], [{"Fe": 0.5, "Al": 0.5}, "4h", 0.148, 0.6628, 0.5], ["O", "2d", 0, 0.5, 0.5], ["O", "4g", 0.1461, 0.0687, 0], ["O", "4h", 0.1353, 0.09, 0.5], ["O", "8i", 0.129, 0.7936, 0.2464]], "relaxed_in": "r²SCAN+U", "starting_structure": "one between the relaxed Bi2Fe4O9 and Bi2Al4O9, both begun in the structure of Bi2Fe4O9, which is a measured one from the Crystallography Open Database"}, "values": {"band_gap_eV": 3.76, "mixing_energy_meV_per_atom": 13.5, "interaction_parameter_eV_per_shared_site": 0.203, "formation_energy_eV_per_atom": -2.157, "net_spin_moment_μB_per_atom": 0.0, "mean_sizes_of_spin_moments_in_atomic_spheres_μB": {"Fe": 3.84, "O": 0.07}, "density_g_per_cm3": 6.3, "volume_Å3_per_atom": 12.79, "volume_above_vegards_law_percent": 0.0, "mean_nearest_neighbour_distances_Å": {"Fe–O": 1.96, "Al–O": 1.86}}, "ground_state": {"method": "r²SCAN+U", "program": "dft", "energy_above_hull_meV_per_atom": 14}, "notes_on_the_results": {"notes": ["The cell's spins were started in the antiferromagnetic order that was found for Bi2Fe4O9. No other start was tried, so a lower state may exist, and a real alloy's spins may be disordered. The mixing energy is taken from each end member's own lowest state, which for Bi2Al4O9 has no moments.", "The search for the arrangement kept half of the Al atoms on the sites of each direction of spin, as a random alloy has them on average. The cell is partly ordered, since its pairs' correlations miss a random alloy's by up to 1.00, so its mixing energy may differ from a random alloy's.", "The structure is the supercell's average, in Bi2Fe4O9's symmetry, and the atoms lie up to 0.24 Å from its sites. A learned potential took the relaxation's first steps, and DFT finished it.", "Another structure of this formula, one from the Materials Project in space group Pbam, lies 5 meV per atom above the crystal, which counts as a tie, and its volume is about 2% larger."]}, "run_times": {"this_property": ["The learned potential PET-OMat, first guess at the structure, which DFT may not use (30 atoms): 10 s on 4 vCPUs (AMD EPYC).", "r²SCAN+U single point, 11 runs (30 atoms): from 11 s (24 k-points, light settings) to 37 s (24 k-points, spin-polarised) on 4 vCPUs (AMD EPYC), summing to 4.1 min.", "r²SCAN+U single point, 44 runs (spin-polarised): from 5 s (30 atoms, 36 k-points, light settings) to 5.6 min (60 atoms, 60 k-points) on 16 vCPUs, summing to 15 min.", "r²SCAN+U relaxation, 6 runs (spin-polarised): from 14 s (30 atoms, 16 k-points, 6 steps) to 6.0 min (60 atoms, 18 k-points, 7 steps) on 16 vCPUs, summing to 10 min.", "r²SCAN+U single point with band energies, 4 runs (60 atoms, spin-polarised): from 1.7 min (54 k-points, bands at 26 k-points) to 11 min (60 k-points, bands at 61 k-points) on 16 vCPUs, summing to 24 min.", "r²SCAN+U single point with band energies (60 atoms, 8 k-points, bands at 10 k-points, spin-polarised): 4 s on one H100 GPU.", "r²SCAN+U+SOC single point with band energies (60 atoms, 8 k-points, bands at 10 k-points): 12 min on 32 vCPUs (AMD EPYC).", "The learned potential PET-MAD, first guess at the structure, which DFT may not use (30 atoms): 8 s on 4 vCPUs (AMD EPYC).", "r²SCAN single point (30 atoms, 24 k-points, spin-polarised): 23 s on 4 vCPUs (AMD EPYC).", "r²SCAN single point (30 atoms, 120 k-points): 10 s on 16 vCPUs (AMD EPYC).", "r²SCAN relaxation (30 atoms, 24 k-points, 5 steps): 11 s on 16 vCPUs (AMD EPYC).", "r²SCAN single point with band energies, 3 runs (30 atoms, 120 k-points): from 12 s (bands at 13 k-points) to 17 s (bands at 55 k-points) on 16 vCPUs (AMD EPYC), summing to 42 s.", "The learned potential PET-OMat, relaxations of the shaken end members, with the choice of their supercell (60 atoms): 77 s on 4 vCPUs (AMD EPYC).", "icet and the learned potential PET-OMat, search for a special quasirandom structure, and its relaxation to start DFT from, 2 runs (60 atoms): 84 s to 1.7 min each on 4 vCPUs (AMD EPYC).", "HSE06 single point with band energies (60 atoms, 8 k-points, bands at 2 k-points, spin-polarised): 7.2 min on 32 vCPUs (Intel Xeon).", "Together these used 24 vCPU-hours and 4 s of an H100.", "Of these, the runs added for a random alloy's supercell (methods run: a learned potential, r²SCAN+U, r²SCAN, HSE06) used 18 vCPU-hours.", "A calculation may also rest on runs that weren't added for it.", "Its runs, timed or not, include those on its pure end members."]}}